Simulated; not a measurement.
{"formula": "Ti3Fe8Pt", "space_group": "P3m1", "property": "magnetic moments under pressure", "method": {"name": "r²SCAN, from cells of slightly less and more volume with the shape and atoms relaxed, at 0 K", "program": "dft", "known_error": "In our tests of r²SCAN on three strongly magnetic metals, the net moment's fall with pressure was within 12% of the measured one in two of them, but three times too small in YFe₂, and in 29 crystals whose d ln m/d ln V was 1 or more, another meta-GGA found no magnetic order in half, and typically differed by a factor of two in the rest."}, "notes": ["The values leave out spin–orbit coupling.", "The remaining notes are on the crystal's structure and ground state.", "r²SCAN puts the magnetic metals Cr, Fe and Co too low in energy beside many of their compounds, so one that has been made can seem unstable, most of all where that element is among its competing phases.", "r²SCAN can give a metal moments that are too large, or that the real one lacks, and can choose the wrong order."], "structure": {"cell": {"a": 4.822, "c": 7.836}, "sites": [["Ti", "1a", 0, 0, 0], ["Ti", "1a", 0, 0, 0.3906], ["Ti", "1b", "1/3", "2/3", 0.5284], ["Fe", "1c", "2/3", "1/3", 0.4496], ["Fe", "1c", "2/3", "1/3", 0.9508], ["Fe", "3d", 0.4975, 0.5025, 0.2014], ["Fe", "3d", 0.8355, 0.1645, 0.6995], ["Pt", "1b", "1/3", "2/3", 0.8953]], "relaxed_in": "r²SCAN", "starting_structure": "a calculated one, made by putting other elements into a structure from the Materials Project or the Crystallography Open Database and relaxing it with the learned potential PET-OMat"}, "values": {"log_moment_slope_with_log_volume": 1.1, "hydrostatic_bulk_modulus_GPa": 154}, "ground_state": {"method": "r²SCAN", "program": "dft", "energy_above_hull_meV_per_atom": 55, "magnetic_order": "ferrimagnetic"}, "notes_on_the_results": {"notes": ["With 2% less and more volume (steps of 0.02 in ln V), and the shape and atoms relaxed, in the same magnetic order, the pressure changes by +3.22 and −2.95 GPa, which is a bulk modulus of 154 GPa. Each 1% of volume changes a by 0.33% and c by 0.34%.", "The integral of the spin density's size, which is 2.19 μB per atom, changes by −2.22% when squeezed and by +2.16% when stretched, so d ln m/d ln V is 1.10. The net moment changes by −0.219 and +0.208 μB per formula unit."]}, "run_times": {"this_property": ["r²SCAN relaxation in a fixed cell, 5 runs (12 atoms, 700 k-points, spin-polarised): from 30 s (3 steps) to 1.9 min (4 steps) on 16 vCPUs, summing to 5.3 min."]}}